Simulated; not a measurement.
{"formula": "Pt5GaP", "space_group": "P4/mmm", "property": "band gap", "method": {"name": "HSE06, without phonons or spin–orbit coupling, but for the values that name the coupling", "program": "dft", "known_error": "In our tests HSE06 closed several narrow gaps, of up to 0.3 eV, and an optical one of 0.75 eV. A zero can also be false where the real crystal has a lower symmetry."}, "structure": {"cell": {"a": 3.913, "c": 6.888}, "sites": [["Pt", "1a", 0, 0, 0], ["Pt", "4i", 0, 0.5, 0.2903], ["Ga", "1c", 0.5, 0.5, 0], ["P", "1b", 0, 0, 0.5]], "relaxed_in": "r²SCAN", "starting_structure": "a calculated one from the Materials Project"}, "values": {"band_gap_eV": 0.0, "band_gap_with_spin_orbit_eV": 0.0}, "ground_state": {"method": "r²SCAN", "program": "dft", "energy_above_hull_meV_per_atom": 0, "band_gap_eV": 0.0, "band_gap_with_spin_orbit_eV": 0.0, "magnetic_order": "none"}, "notes_on_the_results": {"notes": ["When HSE06 is made self-consistent with spin–orbit coupling, there is still no gap."]}, "run_times": {"this_property": ["HSE06 single point with band energies (7 atoms, 128 k-points, bands at 6 k-points): 56 s on 16 vCPUs (Intel Xeon).", "r²SCAN+SOC single point with band energies (7 atoms, 294 k-points, with a search for the band edges): 99 s on 16 vCPUs (AMD EPYC).", "HSE06+SOC single point with band energies (7 atoms, 128 k-points, bands at 4 k-points): 6.4 min on 16 vCPUs (Intel Xeon).", "Together these used 2.4 vCPU-hours."]}}